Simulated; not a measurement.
{"formula": "Cs2KSn2Br7", "space_group": "I4/mmm", "property": "electric field gradients and quadrupole couplings", "method": {"name": "r²SCAN+rVV10", "program": "our DFT code", "known_error": "In our tests on 74 crystals, 83 quadrupole couplings of various elements lay typically 10% from the measured ones, and within 25% four times in five, though small ones can be far off."}, "notes": ["The gradients are for atoms at rest. Vzz is the tensor's principal value of largest size. A coupling is the size of eQVzz/h, for the isotope's tabulated quadrupole moment Q (Stone, IAEA, INDC(NDS)-0833, 2021). A site's number counts its element's sites in the structure's order.", "Spin–orbit coupling is left out, which can move the gradients at and beside Sn. In our tests it moved some heavy elements' by next to nothing, and Bi's in Bi₂Se₃ by over half.", "The remaining notes are on the crystal's structure and ground state.", "With spin–orbit coupling a gap in r²SCAN+rVV10 is usually too narrow, so it needn't be nearer the real one than the gap without."], "caution": "The crystal's structure or ground state is in some doubt; see the notes after the results.", "structure": {"cell": {"a": 5.748, "c": 29.117}, "sites": [["Cs", "4e", 0, 0, 0.1787], ["K", "2a", 0, 0, 0], ["Sn", "4e", 0, 0, 0.4001], ["Br", "2b", 0, 0, 0.5], ["Br", "4e", 0, 0, 0.3003], ["Br", "8g", 0, 0.5, 0.0932]], "relaxed_in": "r²SCAN+rVV10", "starting_structure": "a calculated one from the Alexandria database"}, "values": {"sites": {"Cs": {"Vzz_1e21_V_per_m2": -3.01, "asymmetry": 0.0, "isotope": "133Cs", "quadrupole_coupling_size_MHz": 0.25, "highest_NQR_line_MHz": 0.053}, "K": {"Vzz_1e21_V_per_m2": 0.195, "asymmetry": 0.0, "isotope": "39K", "quadrupole_coupling_size_MHz": 0.285, "highest_NQR_line_MHz": 0.142}, "Sn": {"Vzz_1e21_V_per_m2": -0.47, "asymmetry": 0.0}, "Br1": {"Vzz_1e21_V_per_m2": 21.0, "asymmetry": 0.0, "Vzz_axis": "along c (towards a neighbouring Sn)", "isotope": "79Br", "quadrupole_coupling_size_MHz": 157, "highest_NQR_line_MHz": 78.3}, "Br2": {"Vzz_1e21_V_per_m2": 11.9, "asymmetry": 0.0, "Vzz_axis": "along c (towards a neighbouring Sn)", "isotope": "79Br", "quadrupole_coupling_size_MHz": 88.5, "highest_NQR_line_MHz": 44.2}, "Br3": {"Vzz_1e21_V_per_m2": 21.3, "asymmetry": 0.11, "Vzz_axis": "at right angles to c (towards a neighbouring Sn)", "isotope": "79Br", "quadrupole_coupling_size_MHz": 159, "highest_NQR_line_MHz": 79.6}}}, "ground_state": {"method": "r²SCAN+rVV10", "program": "our DFT code", "energy_above_hull_meV_per_atom": 53, "magnetic_order": "none"}, "repeats": [{"of": "a calculation of field gradients", "report": ["Electric field gradients at Br, by VASP in r²SCAN+rVV10, for the crystal at rest. Vzz is the tensor's principal value of largest size, in 10²¹ V/m², and η its asymmetry. C_Q is the size of eQVzz/h, for ⁷⁹Br, which has spin 3/2 and Q = +308.7 mb. Every atom is held where it was in our DFT code's calculation of the field gradients.", "Br1: Vzz = +20.3 along c (towards a neighbouring Sn) and η = 0, so ⁷⁹Br has C_Q = 151 MHz and its NQR line at 75.6 MHz.", "Br2: Vzz = +11.4 along c (towards a neighbouring Sn) and η = 0, so ⁷⁹Br has C_Q = 85.2 MHz and its NQR line at 42.6 MHz.", "Br3: Vzz = +20.7 at right angles to c (towards a neighbouring Sn) and η = 0.11, so ⁷⁹Br has C_Q = 154 MHz and its NQR line at 77.3 MHz.", "Of these sites Br3 counts, since its gradient is the largest.", "Vzz at other sites: Cs −3.08, K +0.19, Sn −0.05.", "Spin–orbit coupling is left out, which can move the gradients at and beside Sn.", "In our tests in r²SCAN, gradients of over 10²¹ V/m² differed between the two codes by 2.5% in the median, and by 14% or more at one site in ten.", "The number of sites follows from the structure, which the repeat holds, so it isn't checked."]}], "notes_on_the_results": {"notes": ["By Löwdin's projections, Br1's p orbital along the axis of Vzz holds 1.65 electrons, and the two across it 1.93 each on average; Br2's p orbital along the axis of Vzz holds 1.71 electrons, and the two across it 1.88 each on average; Br3's p orbital along the axis of Vzz holds 1.63 electrons, and the two across it 1.89 each on average. These counts move charge from anions to cations, so they compare only between sites with like neighbours, and to about 0.03 electron. In our tests such counts followed large changes of a gradient, but not always those of about 10%.", "The remaining notes are on the crystal's structure and ground state.", "At its size, the gap in r²SCAN+rVV10 is typically 20 to 40% too narrow, by our tests, and can be under half the real one."]}, "run_times": {"this_property": ["Our DFT code, r²SCAN+rVV10 single point with electric field gradients (12 atoms, 100 k-points): 22 s on 4 vCPUs (Intel Xeon).", "Our DFT code, r²SCAN+rVV10 single point (12 atoms, 100 k-points): 32 s on 4 vCPUs (Intel Xeon).", "Together these used 3.6 vCPU-minutes."]}}